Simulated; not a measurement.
{"formula": "ScMoF6", "space_group": "Fm-3m", "property": "relaxed structure and formation energy", "method": {"name": "r²SCAN+U (U = 2.7 eV on Mo)", "program": "dft", "known_error": "On oxides and halides with a U in our tests, it missed measured formation enthalpies by 0.03 eV per atom and volumes by 1% on average. Its competing phases and elements may have used any of our builds. Put on one zero, their energies agreed within 0.13 meV per atom in nine of ten, but about one magnetic run in fifty ended in another state."}, "notes": ["The hull is built from a list of measured and predicted phases of these elements, in the same method. Most of those were relaxed by a learned potential and then loosely by DFT, which in a few left the potential's cell as it was.", "The energies of the metals with a U, and of O₂, F₂ and Cl₂, each have a shift that is fitted to measured formation enthalpies.", "In our tests on fluorides of Cr and Co, the method favoured the metal's higher valence by about 0.2 eV per metal atom, which bears on the energy above the hull.", "The formation energy is relative to hcp Sc (ferromagnetic in r²SCAN, unlike the real metal; the moments lower that metal by about 40 meV per Sc atom), Mo's fitted energy and F₂'s fitted energy.", "Our list of phases has no other structure of this formula, so none was compared.", "Its gap is called direct or indirect in the zone of the magnetic cell, which is twice as large as the crystal's primitive cell and folds its bands.", "The gap in r²SCAN+U may be too narrow, but a U on Mo or W can also open a gap in a crystal that is really a metal.", "r²SCAN+U can choose the wrong magnetic order, or give one to a crystal that really has none."], "caution": "Some of these results are doubtful; see the notes after them.", "values": {"formation_energy_eV_per_atom": -3.528, "energy_above_hull_meV_per_atom": 6, "band_gap_eV": 4.15, "gap_is_direct": false, "least_direct_gap_eV": 4.32, "density_g_per_cm3": 3.14, "volume_Å3_per_atom": 16.85, "magnetic_order": "antiferromagnetic", "kind_of_order_is_decided_in_this_method": true, "net_moment_μB_per_formula_unit": 0.0, "dimensions_of_bonding": 3, "is_polar": false, "nearest_neighbours_Å": {"Sc–F": 2.01, "Mo–F": 2.06}, "neighbours": {"Sc": "6 F at 2.01 Å [ScF₆ octahedron]", "Mo": "6 F at 2.06 Å [MoF₆ octahedron]", "F": "1 Sc at 2.01 Å and 1 Mo at 2.06 Å (Sc–F–Mo 180°)"}, "lowest_mixture_of_other_formulas": [{"formula": "MoF3", "space_group": "R-3c", "share_of_atoms": 0.5, "formation_energy_eV_per_atom": -2.795, "structure_is_from": "the Materials Project"}, {"formula": "ScF3", "space_group": "Pm-3m", "share_of_atoms": 0.5, "formation_energy_eV_per_atom": -4.272, "structure_is_from": "the Materials Project"}], "energy_above_that_mixture_meV_per_atom": 6}, "structure": {"cell": {"a": 8.139}, "sites": [["Sc", "4a", 0, 0, 0], ["Mo", "4b", 0.5, 0.5, 0.5], ["F", "24e", 0.2471, 0, 0]], "relaxed_in": "r²SCAN+U (U = 2.7 eV on Mo)", "before_relaxation": {"source": "a calculated one, made by putting other elements into a structure from the Materials Project or the Crystallography Open Database and relaxing it with the learned potential PET-OMat", "space_group": "Fm-3m", "cell": {"a": 8.24}, "sites": [["Sc", "4a", 0, 0, 0], ["Mo", "4b", 0.5, 0.5, 0.5], ["F", "24e", 0.2464, 0, 0]]}}, "notes_on_the_results": {"notes": ["A learned potential took the relaxation's first steps, and DFT finished it. Its relaxation looked for no distortion of lower symmetry, except any that an order of spins or orbitals brings. A separate calculation of its harmonic phonons, in the same method, gave an imaginary mode. That may mean that the crystal would distort at 0 K, but in a metal or a magnet it can also be only an error of that calculation. These values are for the structure as given.", "Through its 6 F, Sc shares corners with 6 Mo. Through its 6 F, Mo shares corners with 6 Sc.", "Occupations of the d shells' natural orbitals, out of 1 for each spin, with U = 2.7 eV on Mo: Mo, majority 0.98 × 3, 0.22 × 2 and minority 0.19 × 2, 0.08 × 3."]}, "run_times": {"relaxation_and_ground_state": ["r²SCAN+U single point, 6 runs (spin-polarised): from 7 s (8 atoms, 4×4×4 k-mesh) to 11 s (16 atoms, 32 k-points, light settings) on 4 vCPUs (AMD EPYC), summing to 54 s.", "r²SCAN+U single point (16 atoms, 216 k-points, spin-polarised): 9 s on 16 vCPUs (AMD EPYC).", "r²SCAN+U relaxation (8 atoms, 4×4×4 k-mesh, spin-polarised, 5 steps): 11 s on 4 vCPUs (AMD EPYC).", "r²SCAN+U single point (8 atoms, 4×4×4 k-mesh, light settings): 4 s on 4 vCPUs (AMD EPYC).", "r²SCAN+U single point with band energies, 3 runs (16 atoms, 216 k-points, spin-polarised): from 10 s (bands at 37 k-points) to 16 s (bands at 64 k-points) on 16 vCPUs (AMD EPYC), summing to 38 s.", "Together these used 17 vCPU-minutes."]}}